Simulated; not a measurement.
{"reaction": "TaF4(NEt2) → TaHF4 + EtN=CHMe", "what": "β-Hydride elimination from NEt2 in (diethylamido)tetrafluorotantalum, in the gas", "ligands": {"NEt2": "diethylamido"}, "about": "Each species is calculated as one uncharged molecule in vacuum, in its lowest form found, whatever its form in a real solid, liquid or vapour. Molecules are chosen to fill series, and some have never been made.", "series": ["β-Hydride elimination from X in TaF4X, in the gas", "β-Hydride elimination from NEt2 in Ta(NEt2)Z4, in the gas"], "method": {"program": "The DFT code, in Gaussian basis sets, with all electrons and scalar relativity (X2C).", "structures": "Shapes, conformers and spins were searched with the learned potential OrbMol-v2. The lowest few of each spin were then relaxed in PBE0-D3(BJ), which also gave the harmonic vibrations. That used x2c-TZVPPall on C and H, and the energies' basis on other atoms.", "energies": "Single points on those structures, each with a search for lower electronic states, in x2c-TZVPPall (quadruple zeta from K on) with added diffuse functions, and with no counterpoise correction. Open shells are unrestricted, and so is a singlet where that lowers it. Each species has the spin that is lowest in ωB97M-V, which is the main method. ωB97M(2) is a double hybrid.", "CCSD(T)": "On restricted Hartree–Fock orbitals, in x2c-TZVPPall, plus MP2's change on going to x2c-QZVPPall with added diffuse functions. Hf to Hg instead have cc-pwCVTZ-PP and cc-pwCVQZ-PP, with core potentials. The valence is correlated, with any shells just under it, and the rest is frozen. It isn't extrapolated to a complete basis.", "thermal_terms": "An ideal gas at 1 bar, of rigid rotors with PBE0-D3(BJ)'s unscaled harmonic vibrations. The entropy of modes under about 100 cm⁻¹ is damped by Grimme's formula. Only one conformer counts, so entropies and free energies of floppy molecules are rough. All the methods share these terms, and the spin–orbit shift.", "charges_and_bond_orders": "Intrinsic charges and spin populations come from the DFT code's own form of intrinsic atomic orbitals, and bond orders are Wiberg–Mayer indices in similar orbitals.", "spin_orbit_coupling": "Its shift is that of self-consistent two-component PBE0, in a triple-zeta basis with spin–orbit core potentials on heavy atoms. A light degenerate radical has its first-order lowering instead, and a free F, Cl or Br atom has its hydride's shift plus that lowering (an atom's from the DFT code's built-in PBE atom)."}, "check_against_measurements": "This kind of step is unchecked, as the check had no such case. On 16 measured enthalpies of reductive elimination (of H2, CH4, SiH4 or a halogen, mostly from groups 13 and 14), ωB97M-V is off by a mean of 11 kJ/mol (3.7%), and passes the marks that were set beforehand.", "check_of_the_search": "Of 139 random reactions that were searched again, with 2.5 times the effort and other random starts, 0 of 263 species and 2 of 32 saddles came out over 4 kJ/mol lower. The largest fall in a barrier was 41 kJ/mol (13%). The reaction enthalpies moved by a mean of 0.1 kJ/mol (0.04%). That leaves out 1 whose repeat hadn't ended.", "products_less_reactants": {"enthalpy_at_298_K_kJ_per_mol": {"ωB97M-V": 196.0, "PBE0-D3(BJ)": 204.3, "r²SCAN-D4": 201.5, "ωB97M(2)": 204.4, "CCSD(T)": 203.7}, "agreement": "The 5 values agree on its sign. They span 8 kJ/mol, or 4% of ωB97M-V's.", "its_parts_kJ_per_mol": {"ωB97M-V electronic energy": 213.8, "spin–orbit shift": -0.2, "PBE0-D3(BJ) zero-point energy": -17.5, "heating to 298 K": -0.1}, "PBE0-D3(BJ)_entropy_at_298_K_J_per_mol_K": 184, "ωB97M-V_Gibbs_energy_at_1_bar_kJ_per_mol": {"298 K": 141, "500 K": 101, "700 K": 61}, "D3(BJ)_dispersion's_part_of_PBE0's_value_kJ_per_mol": 18.0}, "barrier": {"path": "One step, in the reactant's spin, in which a hydrogen moves from the ligand's β carbon to the centre, through a four-membered ring. No other mechanism was searched, and one may be faster.", "search": "It's the lowest found in 24 tries with the learned potential OrbMol-v2, refined in PBE0-D3(BJ). Only the potential's own saddle, which lies close by, was followed downhill to both sides.", "check_against_measurements": "This reaction counts as unchecked, as the check had too few cases like it. A check on 9 measured activation energies (of β-hydride elimination from alkyls of B, Al and Ga, and of the decay of SiH4, Si2H6 and GeH4) missed its marks, as only 5 gave a saddle in PBE0. With ωB97M-V added for such saddles, 9 of the same cases give one, and ωB97M-V is off by a mean of 10 kJ/mol (6.3%), and most on Si2H6, whose saddle lies under its products. Its changes between like molecules are 83% off, and too few are clear for a verdict.", "notes": ["In enthalpy the saddle lies below the separate products, so parting those takes more than this barrier."], "from_the_separate_reactants_to_the_saddle_without_tunnelling": {"enthalpy_at_298_K_kJ_per_mol": {"ωB97M-V": 166.6, "PBE0-D3(BJ)": 172.6, "r²SCAN-D4": 163.6, "ωB97M(2)": 169.8, "CCSD(T)": 171.3}, "agreement": "The 5 values agree on its sign. They span 9 kJ/mol, or 5% of ωB97M-V's.", "its_parts_kJ_per_mol": {"ωB97M-V electronic energy": 180.6, "spin–orbit shift": 0.5, "PBE0-D3(BJ) zero-point energy": -12.9, "heating to 298 K": -1.6}, "PBE0-D3(BJ)_entropy_at_298_K_J_per_mol_K": -7, "ωB97M-V_Gibbs_energy_at_1_bar_kJ_per_mol": {"298 K": 169, "500 K": 169, "700 K": 169}, "D3(BJ)_dispersion's_part_of_PBE0's_value_kJ_per_mol": -0.2}, "saddle_in_PBE0-D3(BJ)": {"imaginary_wavenumber_cm⁻¹": 348, "breaking": [{"bond": "C–H", "length_Å": 1.821, "order": 0.23}, {"bond": "Ta–N", "length_Å": 2.195, "order": 0.5}], "forming": [{"bond": "Ta–H", "length_Å": 1.853, "order": 0.53}], "moving_hydrogen's_intrinsic_charge_e": -0.23, "centre's_intrinsic_charge_e": 2.03, "atoms_Å": "Ta 0.000 0.000 0.000; F -0.913 -1.283 -1.034; F -0.614 -0.745 1.593; F 1.668 -0.842 -0.229; F 0.439 1.598 0.874; C -1.523 1.871 -2.957; C -0.514 1.766 -1.867; N 0.553 1.002 -1.874; C 0.869 0.163 -3.030; C 2.369 0.142 -3.249; H -2.419 2.369 -2.593; H -1.788 0.898 -3.366; H -1.102 2.480 -3.763; H -1.485 0.960 -0.553; H -0.505 2.578 -1.144; H 0.501 -0.855 -2.872; H 0.367 0.549 -3.919; H 2.611 -0.485 -4.109; H 2.879 -0.257 -2.373; H 2.747 1.148 -3.437"}}, "rates": {"method": "Transition-state theory for this one path, with no tunnelling or recrossing. It's capped where the step or its reverse would outrun the collisions of hard spheres 5 Å across. It's the forward rate alone, in the high-pressure limit, so a small molecule at a reactor's pressure can be far slower, and a surface far faster. The rates aren't checked against measurements, and an error of 10 kJ/mol changes one 8-fold at 300 °C. The methods share their entropies, whose error can be tenfold too, and isn't in the spread.", "200 °C": {"log10_of_the_rate_per_s": {"ωB97M-V": -5.6, "PBE0-D3(BJ)": -6.3, "r²SCAN-D4": -5.3, "ωB97M(2)": -6.0, "CCSD(T)": -6.2}, "spread_across_methods_in_powers_of_ten": 1.0, "in_ωB97M-V": {"set_by": "the saddle", "ΔH_kJ_per_mol": 166, "log10_of_the_prefactor_of_exp(−ΔH/RT)_per_s": 12.7}}, "300 °C": {"log10_of_the_rate_per_s": {"ωB97M-V": -2.3, "PBE0-D3(BJ)": -2.9, "r²SCAN-D4": -2.0, "ωB97M(2)": -2.6, "CCSD(T)": -2.7}, "spread_across_methods_in_powers_of_ten": 0.8, "in_ωB97M-V": {"set_by": "the saddle", "ΔH_kJ_per_mol": 166, "log10_of_the_prefactor_of_exp(−ΔH/RT)_per_s": 12.8}}, "400 °C": {"log10_of_the_rate_per_s": {"ωB97M-V": 0.0, "PBE0-D3(BJ)": -0.4, "r²SCAN-D4": 0.3, "ωB97M(2)": -0.2, "CCSD(T)": -0.3}, "spread_across_methods_in_powers_of_ten": 0.7, "in_ωB97M-V": {"set_by": "the saddle", "ΔH_kJ_per_mol": 166, "log10_of_the_prefactor_of_exp(−ΔH/RT)_per_s": 12.9}}}, "species": [{"species": "TaF4(NEt2)", "name": "(diethylamido)tetrafluorotantalum", "formula": "C4H10F4NTa", "spin": "singlet", "starts_relaxed": {"by the learned potential": 32, "by DFT, until clearly higher": 3}, "in_PBE0-D3(BJ)": {"bonds_to_the_centre": [{"ligand": "F", "count": 2, "distances_Å": {"Ta–F": 1.889}, "bond_order": 0.76, "relaxed_force_constant_N_per_m": 398, "ligand's_intrinsic_charge_e": -0.5}, {"ligand": "F", "count": 2, "distances_Å": {"Ta–F": 1.87}, "bond_order": 0.79, "relaxed_force_constant_N_per_m": 418, "ligand's_intrinsic_charge_e": -0.48}, {"ligand": "NEt2", "count": 1, "distances_Å": {"Ta–N": 1.915}, "bond_order": 1.17, "relaxed_force_constant_N_per_m": 409, "ligand's_intrinsic_charge_e": -0.11}], "angles_degrees": {"F–Ta–F": [86, 89, 136, 167], "F–Ta–N": [97, 112]}, "centre's_charge_e": {"intrinsic": 2.08, "Bader": 3.1}, "dipole_moment_D": 4.49, "highest_filled_level_eV": -7.84, "orbital_gap_eV": 6.08, "zero_point_energy_kJ_per_mol": 388.7, "entropy_at_298_K_J_per_mol_K": 487, "strongest_harmonic_infrared_bands_[cm⁻¹,km/mol]": [[632, 232], [668, 181], [693, 107], [1041, 62], [1179, 59]], "atoms_Å": "Ta 0.000 0.000 0.000; F -0.222 1.801 -0.523; F 1.578 0.493 0.873; F -0.479 -0.445 -1.752; F 0.558 -1.786 0.254; C -2.197 -2.165 2.319; C -1.457 -0.846 2.433; N -1.494 -0.066 1.196; C -2.734 0.661 0.922; C -2.854 1.942 1.726; H -1.742 -2.791 1.551; H -2.155 -2.700 3.269; H -3.248 -2.017 2.067; H -1.868 -0.234 3.240; H -0.413 -1.035 2.697; H -2.776 0.894 -0.145; H -3.578 -0.007 1.120; H -3.800 2.438 1.500; H -2.828 1.748 2.799; H -2.040 2.624 1.477"}}, {"species": "TaHF4", "name": "tetrafluorohydridotantalum", "formula": "HF4Ta", "spin": "singlet", "starts_relaxed": {"by the learned potential": 16, "by DFT, until clearly higher": 3}, "in_PBE0-D3(BJ)": {"bonds_to_the_centre": [{"ligand": "H", "count": 1, "distances_Å": {"Ta–H": 1.739}, "bond_order": 0.87, "relaxed_force_constant_N_per_m": 226, "ligand's_intrinsic_charge_e": -0.2}, {"ligand": "F", "count": 2, "distances_Å": {"Ta–F": 1.866}, "bond_order": 0.83, "relaxed_force_constant_N_per_m": 464, "ligand's_intrinsic_charge_e": -0.46}, {"ligand": "F", "count": 2, "distances_Å": {"Ta–F": 1.841}, "bond_order": 0.87, "relaxed_force_constant_N_per_m": 496, "ligand's_intrinsic_charge_e": -0.44}], "angles_degrees": {"F–Ta–F": [93, 126, 166], "F–Ta–H": [83, 117]}, "centre's_charge_e": {"intrinsic": 2.01, "Bader": 3.01}, "dipole_moment_D": 0.17, "highest_filled_level_eV": -10.06, "orbital_gap_eV": 7.68, "zero_point_energy_kJ_per_mol": 43.2, "entropy_at_298_K_J_per_mol_K": 340, "strongest_harmonic_infrared_bands_[cm⁻¹,km/mol]": [[223, 20], [669, 298], [733, 31], [757, 193], [1976, 124]], "atoms_Å": "Ta 0.000 0.000 0.000; H -0.518 0.851 -1.426; F -0.108 1.696 0.771; F -1.320 -0.689 1.082; F 1.815 -0.125 0.281; F -0.030 -1.471 -1.148"}}, {"species": "EtN=CHMe", "name": "N-ethylethanimine", "formula": "C4H9N", "smiles": "CC=NCC", "spin": "singlet"}], "run_times": ["search over shapes, conformers and spins, with the learned potential OrbMol-v2, 3 runs (6 to 20 atoms): 14 to 91 s each on 4 vCPUs (AMD EPYC, Intel Xeon).", "PBE0-D3(BJ) relaxations and vibrations, in the DFT code (20 atoms): 793 s on 8 vCPUs (AMD EPYC).", "single points in four functionals, with PBE0's charges and bond orders, in the DFT code, 2 runs (20 atoms): 187 to 219 s each on 8 vCPUs (AMD EPYC).", "PBE0-D3(BJ) relaxations and vibrations, in the DFT code, 2 runs (6 to 14 atoms): 23 to 268 s each on 4 vCPUs (AMD EPYC).", "single points in four functionals, with PBE0's charges and bond orders, in the DFT code, 2 runs (6 to 14 atoms): 47 to 64 s each on 4 vCPUs (AMD EPYC).", "PBE0 single points without and with spin–orbit coupling, in the DFT code, 2 runs (20 atoms): 21 s each on 8 vCPUs (AMD EPYC).", "CCSD(T) in a triple-zeta basis, and MP2 in a quadruple-zeta one, in the DFT code, 2 runs (20 atoms): 26 to 28 s each on one H200.", "PBE0 single points without and with spin–orbit coupling, in the DFT code, 2 runs (6 to 14 atoms): 5 to 9 s each on 4 vCPUs (AMD EPYC).", "CCSD(T) in a triple-zeta basis, and MP2 in a quadruple-zeta one, in the DFT code (6 atoms): 41 s on 8 vCPUs (AMD EPYC).", "CCSD(T) in a triple-zeta basis, and MP2 in a quadruple-zeta one, in the DFT code (14 atoms): 19 s on 16 vCPUs (AMD EPYC).", "search for the saddle point, with the learned potential OrbMol-v2 (20 atoms): 420 s on 4 vCPUs (AMD EPYC).", "PBE0-D3(BJ) saddle search and vibrations, in the DFT code (20 atoms): 462 s on 8 vCPUs (AMD EPYC)."]}